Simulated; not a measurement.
{"formula": "Sr2TaN3", "space_group": "Cmcm", "property": "Bader charges", "method": {"name": "r²SCAN, with Bader's analysis of the density", "program": "our DFT code", "known_error": "In our tests on over 100 crystals, our DFT code's and VASP's mean charges of an element differed by 0.01 e in the median, and by about 0.3 e at most, in perchlorates, where our DFT code's match a calculation with all the electrons."}, "notes": ["Sites are numbered by element in the order of the structure's list, and are given only where an element's atoms differ by 0.05 e or more.", "A Bader charge is not an oxidation state: in a salt it's usually smaller, and in an alloy it also counts how the atoms share the space.", "Our own script averages the atoms' charges, and gives any maximum of the density on a bond between two like atoms of a non-metal or metalloid to those atoms.", "The values leave out spin–orbit coupling.", "The remaining notes are on the crystal's structure and ground state.", "The gap in r²SCAN is typically 20 to 30% too narrow, by our tests."], "caution": "The crystal's structure or ground state is in some doubt; see the notes after the results.", "values": {"mean_charges_e": {"Sr": 1.47, "Ta": 2.4, "N": -1.78}, "charges_of_unlike_sites_e": {"N1": -1.72, "N2": -1.81}, "mean_basin_volumes_Å3": {"Sr": 17.6, "Ta": 11.1, "N": 16.9}}, "structure": {"cell": {"a": 9.955, "b": 6.784, "c": 5.739}, "sites": [["Sr", "8g", 0.1672, 0.1549, 0.25], ["Ta", "4c", 0, 0.5923, 0.25], ["N", "4c", 0, 0.8689, 0.25], ["N", "8e", 0.3605, 0, 0]], "relaxed_in": "r²SCAN", "starting_structure": "a calculated one from the Alexandria database"}, "ground_state": {"method": "r²SCAN", "program": "our DFT code", "energy_above_hull_meV_per_atom": 50, "magnetic_order": "none"}, "notes_on_the_results": {"notes": ["The remaining notes are on the crystal's structure and ground state.", "The crystal lies 50 meV per atom above another structure of this formula, a measured one (COD 1531138) in space group C2/c."]}, "run_times": {"this_property": ["Our DFT code, r²SCAN single point with Bader charges (12 atoms, 192 k-points): 32 s on 4 vCPUs (Intel Xeon)."]}}